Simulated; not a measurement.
{"formula": "CuMg5Cl12", "space_group": "C2/m", "property": "orbital make-up of the electronic states", "method": {"name": "r²SCAN+U+rVV10 (U = 3 eV on Cu), with Löwdin's projections of the states", "program": "our DFT code", "known_error": "In our tests on eleven compounds of Cr to Ni, VASP's U, which acts on other orbitals than our DFT code's, gave the d states 1 to 9 points more of the valence edge, in one made the lowest empty state another band's, and moved the d states' centre up by up to 0.4 eV and the anion's p down by up to 0.6 in the five where those were compared, while another choice of orbitals often changes a share by 10 to 60% of itself."}, "notes": ["Our DFT code projects the states on free atoms' orbitals, made orthogonal by Löwdin's method, and our own script averages over energy, so counts and shares are approximate.", "A shell's centre is the mean energy of the middle 80% of its filled states, over all its element's atoms, and its marks are the means around their 10% and 90% points. Its count includes its share of the bonds, so a formally empty shell has one too.", "Energies are from the valence-band top, and states are counted down to −12 eV, or −17 for Cl 3p. A shell may have gaps between its marks, so its centre is a mean and needn't be a level. Weight in a distant band can pull a mark far out, and the centre too.", "The U lowers the filled states of the shell that it acts on and raises the empty ones, so these figures depend on its size.", "The shares of the highest filled and the lowest empty state are means over any states that are degenerate with them. Those within 0.3 eV can differ, since a flatter band nearby can outweigh that state.", "The rest of the states lies in shells that aren't named, such as most elements' outer s, or in no orbital, as between the atoms. Most metals' empty p shells aren't projected on, so their neighbours' counts and shares take in part of that weight.", "The remaining notes are on the crystal's structure and ground state.", "In our tests on five chlorides and bromides, the gap in r²SCAN with a U was up to 1.5 eV too narrow.", "r²SCAN+U+rVV10 can choose the wrong magnetic order, or give one to a crystal that really has none."], "caution": "The crystal's structure or ground state is in some doubt; see the notes after the results.", "values": {"filled_shells": {"Cu 3d": {"electrons_per_atom": 9.3, "centre_eV": -3.41, "lower_mark_eV": -4.9, "upper_mark_eV": -1.6}, "Cl 3p": {"electrons_per_atom": 5.7, "centre_eV": -1.99, "lower_mark_eV": -3.6, "upper_mark_eV": -0.8}}, "shares_within_0.3_eV_of_the_valence_band_top_percent": {"Cl 3p": 81, "Cu 3d": 18, "the rest": 1}, "shares_within_0.3_eV_of_the_conduction_band_bottom_percent": {"Cu 3d": 57, "Cl 3p": 41, "the rest": 2}, "shares_of_the_highest_filled_state_percent": {"Cl 3p": 77, "Cu 3d": 21, "the rest": 1}, "shares_of_the_lowest_empty_state_percent": {"Cu 3d": 58, "Cl 3p": 40, "the rest": 2}, "other_spins_edge_below_the_valence_band_top_eV": 0.22, "other_spins_edge_above_the_conduction_band_bottom_eV": 4.46, "top_and_bottom_have_opposite_spins": false}, "structure": {"cell": {"a": 6.311, "b": 10.681, "c": 11.9, "beta": 101.58}, "sites": [["Cu", "2a", 0, 0, 0], ["Mg", "2d", 0, 0.5, 0.5], ["Mg", "4g", 0, 0.338, 0], ["Mg", "4h", 0, 0.1666, 0.5], ["Cl", "4i", 0.1234, 0, 0.3824], ["Cl", "4i", 0.3038, 0, 0.8759], ["Cl", "8j", 0.196, 0.1589, 0.1125], ["Cl", "8j", 0.1223, 0.3329, 0.3818]], "relaxed_in": "r²SCAN+U+rVV10 (U = 3 eV on Cu)", "starting_structure": "a calculated one from the Alexandria database"}, "ground_state": {"method": "r²SCAN+U+rVV10", "program": "our DFT code", "energy_above_hull_meV_per_atom": 13, "magnetic_order": "ferromagnetic", "kind_of_order_is_decided_in_this_method": false}, "notes_on_the_results": {"notes": ["The remaining notes are on the crystal's structure and ground state.", "The magnetic order is undecided, since the lowest states are too close to rank with confidence.", "The electrons with a U may settle in several states, and this is the lowest that a search found in this cell."]}, "run_times": {"this_property": ["Our DFT code, r²SCAN+U+rVV10 single point with density of states (18 atoms, 75 k-points, 605-point k-mesh for the density of states, spin-polarised): 2.4 min on 16 vCPUs (Intel Xeon)."]}}